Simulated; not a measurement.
{"formula": "Ti2GaC", "space_group": "P6_3/mmc", "property": "lattice thermal conductivity", "of": {"temperature_K": 300}, "method": {"name": "the phonons' Boltzmann equation with three-phonon, four-phonon and isotope scattering but none by electrons, and wave-like tunnelling between branches, on forces from r²SCAN", "program": "The DFT code, phono3py 4.13 and FourPhonon 1.3, with our own scripts for the force constants", "known_error": "In our test on six metals, against the lattice's part in published calculations that have the electrons' scattering, three came within 15% and three were about 2 to 4 times too high, and four carbides and nitrides that we checked for their high values were 4 to 9 times too high."}, "notes": ["The crystal is taken as perfectly ordered, and any mixing of its elements on one kind of site, as in a solid solution, would usually lower the conductivity, and greatly if their masses differ widely.", "The conductivity is a mean over directions, for the perfect lattice as it is at 0 K, whether or not that survives to this temperature.", "The force constants were fitted to the forces in 78 randomly displaced supercells, without the long-range forces of Born charges, which need a gap.", "In r²SCAN the crystal has no gap, or one of under 0.1 eV. Heat that electrons carry, which is most of a good metal's, is left out, and so is their scattering of phonons. In our test, InAs, InSb and black phosphorus, whose calculated gaps are under 0.1 eV, came within 13% of their measured conductivities. Cu, TiC and θ-TaN came within 15% of the lattice's part in published calculations that have that scattering, but W was 4 times as high. Al was about 2 to 3.5 times as high as published even without it.", "The strongest bonds set the cubic forces' share, which says little of a loosely held atom.", "The carriers' medians are weighted by the heat that each mode carries, and that of the free path needn't be the product of the other two. These medians follow whichever modes still carry the heat, so more scattering can raise them.", "Branches are counted from the lowest at each wavevector.", "The phonons' mesh has 1,445 wavevectors, and a listed mode's share of the heat is that of all its equivalent wavevectors together. The modes nearest Γ also stand for the longer waves that the mesh misses, so their shares, and those of the lowest frequencies, depend on the mesh.", "The grains' walls are taken to scatter every phonon.", "The heat capacity and the diffusivity too are the vibrations' alone.", "The supercells' electrons are smeared by 0.2 eV, which weakens any anomaly that comes from the Fermi surface.", "Wavevectors q are in the reciprocal axes of the conventional cell."], "caution": "Some of these results are doubtful; see the notes after them.", "values": {"conductivity_W_per_m_K": 16, "conductivity_by_axis_W_per_m_K": {"a": 18, "b": 18, "c": 13}, "isotopically_pure_conductivity_W_per_m_K": 17, "conductivity_in_100_nm_grains_W_per_m_K": 8.3, "lattice_thermal_diffusivity_mm2_per_s": 6.7, "isochoric_heat_capacity_MJ_per_m3_K": 2.42, "heat_carriers": {"median_free_path_nm": 68, "median_speed_km_per_s": 4.1, "median_lifetime_ps": 16, "percent_of_heat_capacity_that_carries_half_the_heat": 0.6}, "frequency_below_which_heat_is_carried_cm-1": {"50%": 68, "90%": 239}, "percent_of_heat_by_frequency_cm-1": {"0 to 50": 32, "50 to 100": 25, "100 to 150": 11, "150 to 200": 12, "200 to 250": 13, "250 to 300": 6, "over 300": 2}, "percent_of_heat_by_branch": {"1": 17, "2": 20, "3": 18, "4": 2, "5": 8, "6": 4, "7 to 24": 32}, "modes_that_carry_the_most_heat": [{"branch": 2, "at": "q = (1/17, 0, 0)", "equivalent_wavevectors": 6, "frequency_cm-1": 33, "speed_km_per_s": 4.3, "lifetime_ps": 210, "percent_of_heat": 7.7}, {"branch": 3, "at": "q = (0, 0, 1/5)", "equivalent_wavevectors": 2, "frequency_cm-1": 36, "speed_km_per_s": 7.1, "lifetime_ps": 300, "percent_of_heat": 6.6}, {"branch": 3, "at": "q = (1/17, 0, 0)", "equivalent_wavevectors": 6, "frequency_cm-1": 54, "speed_km_per_s": 6.4, "lifetime_ps": 82, "percent_of_heat": 6.6}, {"branch": 1, "at": "q = (1/17, 0, 1/5)", "equivalent_wavevectors": 12, "frequency_cm-1": 40, "speed_km_per_s": 4.2, "lifetime_ps": 110, "percent_of_heat": 5.9}, {"branch": 2, "at": "q = (1/17, 0, 1/5)", "equivalent_wavevectors": 12, "frequency_cm-1": 40, "speed_km_per_s": 4.2, "lifetime_ps": 79, "percent_of_heat": 4.4}, {"branch": 1, "at": "q = (1/17, 0, 0)", "equivalent_wavevectors": 6, "frequency_cm-1": 33, "speed_km_per_s": 4.5, "lifetime_ps": 81, "percent_of_heat": 3.2}, {"branch": 3, "at": "q = (1/17, 0, 1/5)", "equivalent_wavevectors": 12, "frequency_cm-1": 64, "speed_km_per_s": 6.5, "lifetime_ps": 20, "percent_of_heat": 2.6}, {"branch": 2, "at": "q = (1/17, 0, 2/5)", "equivalent_wavevectors": 12, "frequency_cm-1": 55, "speed_km_per_s": 3.9, "lifetime_ps": 61, "percent_of_heat": 2.2}], "heat_capacity_weighted_anharmonic_linewidth_percent_of_frequency": 1.1, "cubic_forces_at_classical_thermal_displacements_percent_of_harmonic": 13, "four_phonon_percent_of_heat_carrying_phonons_scattering": 7, "tunnelling_percent_of_conductivity": 0}, "structure": {"cell": {"a": 3.068, "c": 13.356}, "sites": [["Ti", "4f", "1/3", "2/3", 0.5855], ["Ga", "2c", "1/3", "2/3", 0.25], ["C", "2a", 0, 0, 0]], "relaxed_in": "r²SCAN", "starting_structure": "a calculated one from the Materials Project"}, "ground_state": {"method": "r²SCAN", "program": "dft", "energy_above_hull_meV_per_atom": 0, "magnetic_order": "none"}, "notes_on_the_results": {"notes": ["Its phonons live so long that scattering by electrons, which is left out, may well dominate. So the conductivity may be several times too high, and fall too fast with temperature.", "The conductivity would be 10% higher without four-phonon scattering, and 2% lower in the relaxation-time approximation.", "Our own correction for the longest sound waves, which phono3py's mesh samples poorly, gives 15% of the conductivity.", "A separate calculation of its harmonic spectrum, by frozen waves, found no imaginary mode at its own wavevectors."]}, "run_times": {"this_property": ["Drawing of randomly displaced supercells: 1 s on 4 vCPUs (Intel Xeon).", "r²SCAN single point, 82 runs: from 9 s (24 atoms, 50 k-points) to 74 s (40 atoms, 105 k-points) on 16 vCPUs, summing to 34 min.", "phono3py and FourPhonon, phonon Boltzmann transport with three-phonon scattering and randomly sampled four-phonon processes, after a fit of force constants to given forces (8 atoms, 1,445 three-phonon q-points): 2.3 min on 16 vCPUs (AMD EPYC).", "Together these used 9.8 vCPU-hours."]}}